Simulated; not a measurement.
{"formula": "TbDyAg2Te4", "space_group": "Cmm2", "property": "relaxed structure and formation energy", "method": {"name": "r²SCAN+rVV10", "program": "our DFT code"}, "notes": ["A learned potential took the relaxation's first steps, and DFT finished it. No distortion of lower symmetry was looked for, except any that an order of spins or orbitals brings, so the crystal may be unstable against one.", "The values with spin–orbit coupling rest on a further run, with no atom moved. All the others leave it out. In our tests on six compounds, our DFT code and VASP differed by 0.01 eV per atom on average in the coupling's effect on the formation energy.", "The hull is built from a list of measured and predicted phases of these elements, in the same method. Most of those were relaxed by a learned potential and then loosely by DFT, which in a few left the potential's cell as it was.", "A label such as Te1 counts that element's sites, in the structure's order.", "Our list of phases has no other structure of this formula, so none was compared.", "Tb and Dy are calculated as trivalent, with their 4f electrons held in the core, so those moments and levels are left out. Their PAW files are pslibrary's, regenerated with an added f projector that was set by agreement with VASP.", "Holding 4f in the core leaves false steps in formation energy from one lanthanide to the next. The energy above the hull mostly cancels these steps. A frozen 4f shell overstates the lanthanides' contraction. In our r²SCAN tests against measured cells, insulators' volumes were typically 2% too large with Pr or Nd and 1 to 2% too small with Dy to Tm, against 0.5% too large with Y, La or Lu.", "r²SCAN+rVV10 puts Cu's and Ag's filled d levels too high, so such a compound's gap is typically 0.6 to 1.1 eV too narrow, and can close.", "Its values with spin–orbit coupling are our DFT code's without it, plus the changes that VASP finds in r²SCAN, since our DFT code can't add it with our PAW files that hold 4f electrons in the core."], "structure": {"cell": {"a": 10.04, "b": 10.037, "c": 4.631}, "sites": [["Ag", "4c", 0.25, 0.25, 0], ["Tb", "2a", 0, 0, 0.194], ["Dy", "2b", 0, 0.5, 0.8043], ["Te", "4d", 0.2038, 0, 0.7086], ["Te", "4e", 0, 0.2976, 0.2897]], "relaxed_in": "r²SCAN+rVV10", "before_relaxation": {"source": "a calculated one from the Open Quantum Materials Database", "space_group": "Cmm2", "cell": {"a": 10.065, "b": 10.069, "c": 4.734}, "sites": [["Ag", "4c", 0.25, 0.25, 0], ["Tb", "2a", 0, 0, 0.1966], ["Dy", "2b", 0, 0.5, 0.8034], ["Te", "4d", 0.2018, 0, 0.7134], ["Te", "4e", 0, 0.2986, 0.2866]]}}, "values": {"formation_energy_eV_per_atom": -1.081, "energy_above_hull_meV_per_atom": 0, "band_gap_eV": 1.05, "gap_is_direct": false, "least_direct_gap_eV": 1.09, "density_g_per_cm3": 7.46, "volume_Å3_per_atom": 29.16, "magnetic_order_without_4f_moments": "none", "formation_energy_with_spin_orbit_eV_per_atom": -1.067, "band_gap_with_spin_orbit_eV": 0.98, "least_direct_gap_with_spin_orbit_eV": 1.01, "dimensions_of_bonding": 3, "is_polar": true, "nearest_neighbours_Å": {"Ag–Te": 2.89, "Dy–Te": 3.01, "Tb–Te": 3.02}, "neighbours": {"Ag": "4 Te at 2.89 Å, 2 Tb at 3.66 Å and 2 Dy at 3.66 Å [AgTe₄ tetrahedron, angles 102 to 125°]", "Tb": "6 Te (2 at 3.02, 2 at 3.04 and 2 at 3.14 Å) and 4 Ag at 3.66 Å [TbTe₆ octahedron, angles 81 to 97°]", "Dy": "6 Te (2 at 3.01, 2 at 3.03 and 2 at 3.13 Å) and 4 Ag at 3.66 Å [DyTe₆ octahedron, angles 81 to 97°]", "Te1": "2 Ag at 2.89 Å, 1 Dy at 3.01 Å and 2 Tb at 3.04 and 3.14 Å", "Te2": "2 Ag at 2.89 Å, 1 Tb at 3.02 Å and 2 Dy at 3.03 and 3.13 Å"}, "lowest_mixture_of_other_formulas": [{"formula": "DyAgTe2", "space_group": "P-42_1m", "share_of_atoms": 0.5, "formation_energy_eV_per_atom": -1.078, "structure_is_from": "the Materials Project"}, {"formula": "TbAgTe2", "space_group": "P-42_1m", "share_of_atoms": 0.5, "formation_energy_eV_per_atom": -1.084, "structure_is_from": "the Materials Project"}], "energy_above_that_mixture_meV_per_atom": 0}, "notes_on_the_results": {"notes": ["Through its 4 Te, Ag shares edges with 2 Tb and 2 Dy, and corners with 4 Ag (Ag–Te–Ag 121°), 2 Tb and 2 Dy. Through its 6 Te, Tb shares edges with 4 Ag and 2 Tb, and corners with 4 Ag and 8 Dy. Through its 6 Te, Dy shares edges with 4 Ag and 2 Dy, and corners with 4 Ag and 8 Tb.", "The formation energy is relative to fcc Ag, hcp Tb (taken without spin, though weak 5d moments would lower that metal by about 20 meV per atom in r²SCAN with 4f frozen), hcp Dy (taken without spin, though weak 5d moments would lower that metal by about 20 meV per atom in r²SCAN with 4f frozen) and trigonal Te.", "No moments survive from a start with parallel spins.", "The band gap is indirect, from Γ to a point near k = (0, 0, 0.05). At their nearest, the two edges' k-points lie 0.06 Å⁻¹ apart. The least direct gap lies at a point near k = (0, 0, 0.04). Here k is in the reciprocal axes of the conventional cell.", "In VASP's r²SCAN, the gap with spin–orbit coupling is 1.01 eV, against 1.08 eV without it."], "on_the_method": {"known_error": "On compounds with a large volume per atom in our tests, it missed measured formation enthalpies by 0.06 eV per atom and volumes by 1.7% on average. Its competing phases and elements may have used any of our builds. Put on one zero, their energies agreed within 0.13 meV per atom in nine of ten, but about one magnetic run in fifty ended in another state."}}, "run_times": {"relaxation_and_ground_state": ["The learned potential PET-OMat, first guess at the structure, which DFT may not use (8 atoms): 9 s on 4 vCPUs (AMD EPYC).", "Our DFT code, r²SCAN+rVV10 single point, 2 runs (8 atoms): 25 s (168 k-points) and 36 s (48 k-points, spin-polarised) on 4 vCPUs (Intel Xeon).", "Our DFT code, r²SCAN+rVV10 relaxation (8 atoms, 48 k-points, 6 steps): 20 s on 4 vCPUs (Intel Xeon).", "Our DFT code, r²SCAN+rVV10 single point with band energies, 5 runs (8 atoms, 48 k-points): from 13 s (bands at 4 k-points) to 44 s (bands at 59 k-points) on 4 vCPUs (Intel Xeon), summing to 1.8 min."]}}